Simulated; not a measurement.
{"material": "amorphous Co₅₂B₂₈Cr₂₀", "nominal_atomic_percent": {"B": 28.0, "Co": 52.0, "Cr": 20.0}, "how_its_cells_were_made": "The learned potential PET-OMat-S 1.0 cooled 4 melts of about 100 atoms (starting temperature 2400 to 3000 K) at 66 to 82 K/ps, with its pressure corrected to DFT's, to 45% of their starting temperature, and then to 300 K in a few ps. VASP, in r²SCAN at one k-point, with collinear spin from a ferromagnetic start, then relaxed each glass's atoms and volume at 0 K. So fast a quench leaves more disorder than a real glass has, and the composition may really crystallise or unmix.", "cell": "Number 3 of 3. One cell's values scatter about the glass's.", "atoms_in_the_cell": {"B": 28, "Co": 52, "Cr": 20}, "structure": {"method": "A learned potential's quench, relaxed in r²SCAN by VASP.", "cubic_cell_side_angstrom": 9.908, "positions_angstrom": {"B": [[4.29, 3.52, 1.7], [8.53, 8.58, 8.68], [9.03, 0.32, 2.19], [2.47, 6.43, 7.67], [0.58, 3.21, 2.54], [4.17, 6.55, 3.3], [2.66, 2.76, 6.39], [4.31, 8.47, 9.83], [2.33, 7.81, 6.69], [5.05, 5.07, 5.75], [4.66, 9.81, 7.07], [1.69, 0.96, 9.75], [1.97, 1.21, 1.65], [7.88, 5.67, 4.47], [7.25, 9.72, 5.14], [7.55, 4.78, 7.49], [4.67, 2.2, 9.07], [9.82, 9.39, 7.7], [0.41, 3.22, 9.43], [1.26, 5.59, 1.01], [6.17, 1.12, 9.23], [1.42, 9.74, 4.47], [7.5, 4.0, 1.42], [9.01, 7.12, 5.88], [3.71, 5.88, 8.7], [9.41, 2.92, 5.42], [6.27, 2.39, 6.09], [9.8, 6.12, 2.12]], "Co": [[9.05, 4.07, 3.8], [9.08, 5.1, 6.08], [8.26, 2.81, 7.04], [6.66, 0.81, 7.17], [4.05, 7.87, 7.82], [2.52, 1.37, 5.11], [6.03, 2.7, 0.68], [0.02, 1.0, 6.11], [7.87, 6.71, 8.1], [3.35, 5.07, 4.33], [6.06, 7.36, 2.11], [7.44, 7.79, 4.24], [8.12, 2.23, 2.27], [9.12, 9.46, 4.29], [9.46, 4.27, 1.18], [5.07, 6.65, 0.02], [1.7, 5.02, 8.96], [7.0, 5.11, 9.7], [1.33, 5.04, 3.06], [5.28, 9.8, 1.15], [7.73, 1.81, 4.74], [4.21, 4.15, 9.61], [9.2, 4.72, 8.58], [1.92, 3.53, 0.94], [1.4, 3.56, 4.96], [7.79, 0.22, 0.39], [0.15, 1.35, 8.52], [8.24, 8.73, 6.64], [6.83, 4.19, 5.64], [7.86, 5.85, 2.42], [8.84, 8.16, 2.21], [1.0, 9.63, 2.54], [3.64, 1.85, 0.83], [1.92, 9.53, 8.04], [0.71, 8.52, 5.86], [0.16, 1.72, 1.09], [9.69, 6.69, 4.05], [5.84, 5.81, 4.02], [5.28, 1.89, 2.78], [7.43, 7.74, 0.41], [4.23, 0.32, 8.91], [5.53, 5.58, 7.77], [6.63, 3.66, 3.3], [5.63, 4.98, 1.72], [4.32, 1.9, 7.03], [0.29, 1.69, 3.74], [2.71, 9.45, 0.71], [1.34, 7.47, 1.85], [3.31, 9.2, 5.67], [3.78, 7.83, 1.85], [5.83, 8.63, 6.1], [4.17, 6.87, 5.66]], "Cr": [[8.19, 2.64, 9.5], [6.97, 0.0, 2.91], [2.81, 2.76, 3.13], [5.22, 0.84, 4.98], [6.06, 3.3, 8.03], [2.31, 7.58, 4.05], [4.55, 3.11, 4.92], [6.25, 8.74, 8.58], [9.54, 6.69, 0.07], [0.34, 7.12, 7.81], [0.74, 3.37, 7.23], [2.52, 2.54, 8.53], [5.01, 8.45, 3.9], [3.28, 5.5, 1.68], [0.24, 9.14, 0.08], [6.78, 6.54, 6.13], [3.39, 0.22, 3.1], [3.38, 4.57, 6.99], [2.36, 7.31, 9.65], [1.5, 5.93, 5.81]]}}, "density": {"method": "The volume that VASP's r²SCAN gave after the learned potential's quench.", "known_error": "Against 31 measured amorphous metals it was 3% high on average, and its root-mean-square error in a change was 9%.", "g_per_cm3": 7.52}}